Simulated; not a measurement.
{"material": "amorphous Nb₁O₁.₅₂N₀.₆₅ on monolayer MoTe₂", "family": "amorphous insulators on monolayer channels", "design": {"channel": "MoTe2", "host": "Nb", "guest": null, "share": 0.5, "nitrogen": 0.3}, "what": "one periodic stack of amorphous Nb₁O₁.₅₂N₀.₆₅ and monolayer MoTe₂, with two interfaces", "formula": "Mo12Nb44H8N30O69Te24", "method": "A stack is periodic, with one perfect trigonal prismatic sheet of 12 formula units between the two faces of a film of the insulator. The film was melted and quenched alone by the learned potential PET-MAD, with every mass set to 25 u, and four hydrogens on each face, which extra anions balance (two H₂O in an oxide). Restraints kept it within 21 Å, the anions apart, and each hydrogen on an anion near its face. That potential, with D3's dispersion, laid the sheet on the film and set the stack's height. Then r²SCAN+rVV10 relaxed its atoms for up to about eight steps at Γ, and r²SCAN at one other k-point lined up the sheet and the film's middle by the potentials at their atoms. The insulator's edges are medians over 6 cells of the glass alone, which PET-MAD quenched and r²SCAN relaxed. They are from PBE0 with 1/ε∞ of exact exchange, in one snapshot of PET-MAD's zero-point and 300 K vibrations. The sheet is cut from the 2H crystal, as r²SCAN+rVV10 relaxes that. Its edges are the free sheet's in HSE06, each moved as spin–orbit coupling moves r²SCAN's. The code is our DFT code, but for the crystal, the spin–orbit shifts and the glass's ε∞, which are VASP's.", "check_against_measurements": {"summary": "This method failed its check, against 20 barriers for holes by photoemission on MoS₂ and WS₂ of one or more layers. A change of insulator was 1.31 eV off (root mean square), where 0.5 was allowed and predicting no change gives 1.28. The values were 1.0 eV off, and the worst, one each of TiO₂ and ZnO, 2.5 eV. Three changes of channel on silica were 0.95 eV off, against 0.57. Six conduction edges by internal photoemission were from 0.4 eV too low to 1.4 eV too high. These figures are from before hydrogen was tethered to the anions in the melt. The channel's gap, which the barrier for electrons subtracts, is unchecked, as are the density, the permittivity and the bonds.", "properties": {}}, "caveats": ["The barriers rest on the dipoles of the film's faces, which the potential and the assumed amount of hydrogen set, and the standard errors leave that out. The potential feels no long-range field, and nothing keeps a film unpolarised. So a stack's barriers are for the film's middle, between faces whose own can differ by 2 eV. An insulator that is grown on a sheet may meet it quite differently, and its screening of the sheet's gap isn't included.", "A stack has a gap if r²SCAN gives it over 0.3 eV at its one k-point. The others are averaged in, and the mean is unsound if they are the majority.", "By our own rule, a cell is partly crystallised if its cations' strongest Bragg peak is over half a perfect crystal's. Glassy ones have 0.15 to 0.4 of it, and some lie between.", "The hybrid's gaps of these glasses can miss those of real films by about 2 eV either way. Silica's is 9.9 eV against a measured 8.9 (Afanas'ev and Stesmans, 2000).", "The quick quench leaves defects in some films, such as molecules of water, or silicon with under four anions."], "this_stack": {"electron_barrier_ev": -0.742, "hole_barrier_ev": 2.972, "r2scan_gap_at_one_k_point_ev": 0.111}, "mean_of_all_stacks": {"electron_barrier_ev": -0.351, "hole_barrier_ev": 2.582, "percent_with_a_gap": 81.25}, "partly_crystallised": false, "strongest_bragg_peak_of_the_cations": 0.15, "closest_pair_across_without_hydrogen": {"atoms": "Te–O", "angstrom": 3.08}, "hydrogens_on_no_anion": 0, "oxygens_with_two_or_more_hydrogens": 1, "quench_ps": 13.8, "structure_from_learned_potential": {"lattice_angstrom": [[12.271, 0.0, 0.0], [-6.135, 10.627, 0.0], [0.0, 0.0, 26.81]], "sites_fractional": [["Mo", 0.1809, 0.6821, 0.0675], ["Te", 0.8473, 0.3476, 0.0008], ["Te", 0.8469, 0.3497, 0.1345], ["Mo", 0.3483, 0.0158, 0.0658], ["Te", 0.0151, 0.6825, 0.0004], ["Te", 0.0137, 0.6827, 0.1337], ["Mo", 0.1815, 0.1848, 0.0665], ["Te", 0.8461, 0.8482, 0.0005], ["Te", 0.8497, 0.8496, 0.1343], ["Mo", 0.3473, 0.5161, 0.0688], ["Te", 0.0131, 0.1832, 0.0003], ["Te", 0.0153, 0.1823, 0.135], ["Mo", 0.5134, 0.8495, 0.0687], ["Te", 0.1809, 0.5147, 0.0013], ["Te", 0.1801, 0.5165, 0.1355], ["Mo", 0.5139, 0.3494, 0.0678], ["Te", 0.1808, 0.0166, 0.9995], ["Te", 0.1831, 0.0179, 0.1319], ["Mo", 0.681, 0.6825, 0.0681], ["Te", 0.3491, 0.3519, 0.0006], ["Te", 0.3469, 0.3476, 0.1352], ["Mo", 0.8482, 0.0161, 0.0674], ["Te", 0.5136, 0.6831, 0.0021], ["Te", 0.5149, 0.6832, 0.1359], ["Mo", 0.6806, 0.1821, 0.0676], ["Te", 0.3482, 0.8476, 0.0003], ["Te", 0.3449, 0.85, 0.1346], ["Mo", 0.8469, 0.5154, 0.067], ["Te", 0.5157, 0.1841, 0.0001], ["Te", 0.5123, 0.1804, 0.134], ["Mo", 0.0144, 0.8493, 0.0666], ["Te", 0.68, 0.5164, 0.0004], ["Te", 0.6809, 0.5153, 0.1346], ["Mo", 0.0141, 0.349, 0.0682], ["Te", 0.6797, 0.0145, 0.0011], ["Te", 0.6826, 0.0169, 0.1348], ["N", 0.3135, 0.0259, 0.562], ["N", 0.159, 0.1803, 0.5556], ["O", 0.3679, 0.5992, 0.363], ["O", 0.964, 0.5009, 0.5829], ["N", 0.7152, 0.6059, 0.5684], ["O", 0.4481, 0.8004, 0.6296], ["Nb", 0.445, 0.9622, 0.753], ["N", 0.0846, 0.1638, 0.3354], ["O", 0.0292, 0.1427, 0.6425], ["O", 0.1368, 0.0682, 0.7204], ["N", 0.3474, 0.9716, 0.2923], ["Nb", 0.5062, 0.5688, 0.3357], ["N", 0.677, 0.2509, 0.7169], ["O", 0.5213, 0.3359, 0.2282], ["N", 0.7287, 0.0543, 0.7174], ["Nb", 0.9659, 0.0266, 0.5828], ["Nb", 0.718, 0.7052, 0.6286], ["N", 0.0612, 0.9336, 0.632], ["Nb", 0.2606, 0.6518, 0.4043], ["O", 0.0847, 0.2431, 0.4418], ["O", 0.5554, 0.1335, 0.6112], ["O", 0.4279, 0.1226, 0.3923], ["O", 0.1186, 0.6088, 0.4503], ["O", 0.5453, 0.6141, 0.8864], ["N", 0.9503, 0.76, 0.4588], ["O", 0.0608, 0.7875, 0.7278], ["N", 0.1587, 0.1363, 0.2366], ["O", 0.4738, 0.3066, 0.712], ["O", 0.3609, 0.4552, 0.2949], ["N", 0.3987, 0.6994, 0.4586], ["N", 0.1394, 0.372, 0.266], ["Nb", 0.2462, 0.5354, 0.3021], ["N", 0.3353, 0.4727, 0.5873], ["O", 0.04, 0.7208, 0.3804], ["O", 0.0681, 0.3474, 0.5821], ["O", 0.5512, 0.989, 0.4384], ["Nb", 0.439, 0.4387, 0.7091], ["Nb", 0.6709, 0.9712, 0.3943], ["O", 0.3684, 0.5803, 0.7053], ["O", 0.6544, 0.7957, 0.6744], ["N", 0.5244, 0.5391, 0.6501], ["Nb", 0.3483, 0.6724, 0.761], ["O", 0.281, 0.2703, 0.6595], ["O", 0.6848, 0.3482, 0.8254], ["Nb", 0.5971, 0.8762, 0.5774], ["O", 0.0074, 0.0066, 0.4264], ["N", 0.5101, 0.1781, 0.4923], ["Nb", 0.6747, 0.3393, 0.4723], ["Nb", 0.563, 0.6892, 0.4527], ["O", 0.5033, 0.5375, 0.5031], ["O", 0.8103, 0.0162, 0.3404], ["N", 0.3574, 0.2183, 0.3206], ["N", 0.6101, 0.7091, 0.3], ["O", 0.8221, 0.0777, 0.4291], ["N", 0.6463, 0.8132, 0.4012], ["O", 0.6796, 0.8135, 0.7973], ["O", 0.4854, 0.9889, 0.6834], ["N", 0.8682, 0.9025, 0.2582], ["Nb", 0.9985, 0.8861, 0.699], ["Nb", 0.8054, 0.3209, 0.3748], ["O", 0.5605, 0.9434, 0.3374], ["O", 0.2727, 0.3329, 0.7458], ["O", 0.0687, 0.8609, 0.2174], ["O", 0.564, 0.0563, 0.8027], ["O", 0.4088, 0.6299, 0.8127], ["Nb", 0.0142, 0.8582, 0.398], ["Nb", 0.2073, 0.2545, 0.2879], ["O", 0.8458, 0.5007, 0.8987], ["Nb", 0.6945, 0.1347, 0.6646], ["N", 0.8589, 0.5097, 0.7562], ["O", 0.1431, 0.5339, 0.3552], ["N", 0.4724, 0.922, 0.5555], ["O", 0.8662, 0.8033, 0.3581], ["O", 0.9286, 0.0883, 0.5288], ["N", 0.013, 0.6446, 0.824], ["O", 0.7261, 0.7421, 0.4841], ["O", 0.2214, 0.8163, 0.6144], ["Nb", 0.1158, 0.2362, 0.7113], ["Nb", 0.0943, 0.121, 0.4837], ["O", 0.6841, 0.3465, 0.5501], ["O", 0.3312, 0.0578, 0.655], ["Nb", 0.0464, 0.9623, 0.2571], ["Nb", 0.4719, 0.1775, 0.5612], ["O", 0.5402, 0.5365, 0.7618], ["Nb", 0.2873, 0.0404, 0.3385], ["O", 0.5388, 0.5657, 0.4072], ["Nb", 0.5016, 0.4936, 0.5675], ["Nb", 0.0388, 0.6279, 0.754], ["Nb", 0.3987, 0.6186, 0.6329], ["N", 0.7474, 0.6296, 0.8296], ["N", 0.3088, 0.6913, 0.2726], ["O", 0.5483, 0.6942, 0.5852], ["N", 0.8677, 0.4859, 0.3869], ["O", 0.1658, 0.5804, 0.7621], ["O", 0.9993, 0.2001, 0.7594], ["O", 0.8492, 0.2507, 0.8006], ["Nb", 0.4165, 0.8653, 0.2949], ["N", 0.8063, 0.8545, 0.586], ["Nb", 0.8597, 0.7659, 0.5231], ["Nb", 0.9732, 0.1596, 0.386], ["O", 0.3624, 0.0611, 0.7534], ["Nb", 0.8159, 0.4149, 0.6912], ["O", 0.3069, 0.8137, 0.7744], ["O", 0.5185, 0.9145, 0.2351], ["O", 0.3063, 0.8903, 0.479], ["N", 0.0258, 0.9387, 0.5317], ["Nb", 0.9677, 0.6099, 0.4359], ["Nb", 0.7045, 0.8941, 0.7312], ["O", 0.1214, 0.3697, 0.6765], ["Nb", 0.0608, 0.4616, 0.6261], ["O", 0.4569, 0.3243, 0.5733], ["O", 0.3158, 0.7969, 0.373], ["Nb", 0.3425, 0.0601, 0.4578], ["O", 0.8489, 0.7356, 0.6717], ["O", 0.2044, 0.9592, 0.4049], ["N", 0.7576, 0.4778, 0.6424], ["O", 0.5809, 0.3649, 0.4213], ["Nb", 0.8094, 0.5058, 0.5746], ["O", 0.2262, 0.5917, 0.6255], ["O", 0.9675, 0.7135, 0.5652], ["Nb", 0.1203, 0.8834, 0.5786], ["O", 0.8769, 0.9227, 0.7271], ["Nb", 0.3179, 0.1458, 0.7039], ["Nb", 0.4483, 0.8677, 0.4835], ["O", 0.9351, 0.2812, 0.3604], ["O", 0.5749, 0.456, 0.3268], ["O", 0.6088, 0.8583, 0.5083], ["O", 0.847, 0.2885, 0.6503], ["Nb", 0.8182, 0.527, 0.8301], ["O", 0.5059, 0.8305, 0.7439], ["O", 0.0048, 0.5206, 0.686], ["N", 0.2551, 0.141, 0.4723], ["Nb", 0.189, 0.2972, 0.6023], ["O", 0.8278, 0.5114, 0.4896], ["Nb", 0.6983, 0.2261, 0.7876], ["N", 0.7444, 0.2585, 0.4395], ["O", 0.6539, 0.2684, 0.3328], ["Nb", 0.3904, 0.9391, 0.6168], ["O", 0.7056, 0.0269, 0.6111], ["Nb", 0.5253, 0.2979, 0.355], ["Nb", 0.6068, 0.6466, 0.8192], ["O", 0.1055, 0.9444, 0.3234], ["Nb", 0.7752, 0.8523, 0.3157], ["H", 0.5539, 0.4031, 0.2524], ["H", 0.0445, 0.3306, 0.2624], ["H", 0.5411, 0.8533, 0.2244], ["H", 0.453, 0.266, 0.2456], ["H", 0.0764, 0.676, 0.8524], ["H", 0.9079, 0.5639, 0.9205], ["H", 0.9389, 0.22, 0.7788], ["H", 0.4656, 0.6103, 0.8909]]}, "structure_after_r2scan": {"lattice_angstrom": [[12.271, 0.0, 0.0], [-6.135, 10.627, 0.0], [0.0, 0.0, 26.81]], "sites_fractional": [["Mo", 0.2045, 0.6999, 0.0608], ["Te", 0.8705, 0.3653, 0.9956], ["Te", 0.8706, 0.3681, 0.1289], ["Mo", 0.3714, 0.035, 0.0603], ["Te", 0.0375, 0.7003, 0.9946], ["Te", 0.0373, 0.7008, 0.1277], ["Mo", 0.2048, 0.2023, 0.0612], ["Te", 0.8697, 0.8673, 0.9942], ["Te", 0.873, 0.8693, 0.1281], ["Mo", 0.3702, 0.5347, 0.0622], ["Te", 0.0375, 0.202, 0.9944], ["Te", 0.0375, 0.201, 0.1285], ["Mo", 0.5379, 0.8699, 0.0624], ["Te", 0.2049, 0.5336, 0.9942], ["Te", 0.2044, 0.5358, 0.1293], ["Mo", 0.537, 0.3685, 0.0625], ["Te", 0.2048, 0.0362, 0.9935], ["Te", 0.2063, 0.0357, 0.1274], ["Mo", 0.7047, 0.7017, 0.0623], ["Te", 0.3717, 0.3693, 0.9948], ["Te", 0.3694, 0.3676, 0.1294], ["Mo", 0.8703, 0.0346, 0.0612], ["Te", 0.5379, 0.7034, 0.9963], ["Te", 0.5376, 0.7021, 0.1296], ["Mo", 0.7034, 0.2001, 0.062], ["Te", 0.3721, 0.8677, 0.9941], ["Te", 0.3681, 0.868, 0.128], ["Mo", 0.8687, 0.5333, 0.0613], ["Te", 0.539, 0.2035, 0.9944], ["Te", 0.5359, 0.1995, 0.1289], ["Mo", 0.0384, 0.8689, 0.0607], ["Te", 0.7014, 0.5348, 0.995], ["Te", 0.7044, 0.5348, 0.1296], ["Mo", 0.0388, 0.369, 0.0619], ["Te", 0.7034, 0.0344, 0.9945], ["Te", 0.706, 0.0357, 0.1294], ["N", 0.3148, 0.0294, 0.5616], ["N", 0.1596, 0.1714, 0.5565], ["O", 0.3589, 0.5851, 0.3686], ["O", 0.9582, 0.4907, 0.5842], ["N", 0.7106, 0.5988, 0.572], ["O", 0.442, 0.7911, 0.6281], ["Nb", 0.4391, 0.9445, 0.754], ["N", 0.0987, 0.1806, 0.3415], ["O", 0.024, 0.1352, 0.6427], ["O", 0.1296, 0.0606, 0.7205], ["N", 0.3456, 0.9691, 0.2983], ["Nb", 0.5075, 0.5697, 0.34], ["N", 0.6684, 0.2477, 0.7187], ["O", 0.5325, 0.3472, 0.2286], ["N", 0.7058, 0.0418, 0.7225], ["Nb", 0.9489, 0.007, 0.5868], ["Nb", 0.7062, 0.6923, 0.6315], ["N", 0.0516, 0.9271, 0.6326], ["Nb", 0.2601, 0.6482, 0.4062], ["O", 0.0787, 0.2338, 0.4475], ["O", 0.5534, 0.1323, 0.6143], ["O", 0.4199, 0.1264, 0.3915], ["O", 0.112, 0.6089, 0.4499], ["O", 0.5245, 0.5832, 0.8861], ["N", 0.9631, 0.7663, 0.4572], ["O", 0.0532, 0.7847, 0.7295], ["N", 0.1537, 0.1399, 0.2395], ["O", 0.4624, 0.2939, 0.7158], ["O", 0.3644, 0.4575, 0.2978], ["N", 0.3915, 0.6927, 0.4641], ["N", 0.1486, 0.3804, 0.2643], ["Nb", 0.2493, 0.5377, 0.3034], ["N", 0.3317, 0.4666, 0.59], ["O", 0.0135, 0.7026, 0.3755], ["O", 0.0694, 0.3443, 0.5835], ["O", 0.5389, 0.9833, 0.4452], ["Nb", 0.428, 0.4259, 0.711], ["Nb", 0.6737, 0.987, 0.4036], ["O", 0.3564, 0.5642, 0.7062], ["O", 0.6388, 0.7828, 0.6795], ["N", 0.5215, 0.5319, 0.6531], ["Nb", 0.3307, 0.6533, 0.7624], ["O", 0.2751, 0.2657, 0.6622], ["O", 0.6804, 0.3374, 0.8244], ["Nb", 0.5976, 0.8685, 0.5813], ["O", 0.9998, 0.9998, 0.4252], ["N", 0.5055, 0.1837, 0.4887], ["Nb", 0.6804, 0.3461, 0.4644], ["Nb", 0.5625, 0.6953, 0.4569], ["O", 0.5008, 0.5358, 0.5058], ["O", 0.8186, 0.027, 0.3485], ["N", 0.3628, 0.2258, 0.3184], ["N", 0.6013, 0.7144, 0.3056], ["O", 0.8235, 0.0827, 0.4374], ["N", 0.6449, 0.8255, 0.4093], ["O", 0.6649, 0.8017, 0.7998], ["O", 0.4762, 0.9784, 0.6841], ["N", 0.8564, 0.9074, 0.2615], ["Nb", 0.9872, 0.8778, 0.7004], ["Nb", 0.794, 0.3113, 0.3741], ["O", 0.5752, 0.9592, 0.3415], ["O", 0.2615, 0.3248, 0.7482], ["O", 0.0586, 0.8672, 0.2171], ["O", 0.5514, 0.0425, 0.8048], ["O", 0.3908, 0.6148, 0.8147], ["Nb", 0.0126, 0.8607, 0.3931], ["Nb", 0.2126, 0.2624, 0.2881], ["O", 0.8454, 0.5094, 0.898], ["Nb", 0.6844, 0.1283, 0.6665], ["N", 0.8513, 0.513, 0.7553], ["O", 0.1425, 0.5426, 0.3543], ["N", 0.4767, 0.929, 0.5576], ["O", 0.8579, 0.805, 0.3584], ["O", 0.9257, 0.0826, 0.5333], ["N", 0.0064, 0.6366, 0.8248], ["O", 0.729, 0.7413, 0.488], ["O", 0.2183, 0.8144, 0.6127], ["Nb", 0.1078, 0.2267, 0.7129], ["Nb", 0.0815, 0.1087, 0.4866], ["O", 0.6938, 0.3428, 0.5417], ["O", 0.3232, 0.0505, 0.6549], ["Nb", 0.0356, 0.965, 0.2568], ["Nb", 0.4766, 0.1752, 0.5591], ["O", 0.5258, 0.5232, 0.7641], ["Nb", 0.2811, 0.0441, 0.3375], ["O", 0.5474, 0.5763, 0.4107], ["Nb", 0.5, 0.4881, 0.5685], ["Nb", 0.0306, 0.6229, 0.7557], ["Nb", 0.3931, 0.6089, 0.6348], ["N", 0.7341, 0.6163, 0.8298], ["N", 0.3229, 0.6986, 0.2778], ["O", 0.5448, 0.6846, 0.5886], ["N", 0.8242, 0.4596, 0.405], ["O", 0.1518, 0.5644, 0.7635], ["O", 0.9882, 0.1837, 0.7604], ["O", 0.8445, 0.2464, 0.7991], ["Nb", 0.429, 0.8729, 0.2997], ["N", 0.7846, 0.856, 0.5952], ["Nb", 0.8636, 0.7446, 0.5177], ["Nb", 0.974, 0.1585, 0.3876], ["O", 0.3539, 0.0454, 0.7536], ["Nb", 0.808, 0.4082, 0.6925], ["O", 0.2918, 0.799, 0.7718], ["O", 0.5263, 0.9241, 0.2403], ["O", 0.2947, 0.8834, 0.4806], ["N", 0.0102, 0.9232, 0.5323], ["Nb", 0.965, 0.6129, 0.4348], ["Nb", 0.6932, 0.8834, 0.735], ["O", 0.1057, 0.3579, 0.6797], ["Nb", 0.0551, 0.4526, 0.6287], ["O", 0.4597, 0.3197, 0.5729], ["O", 0.3266, 0.7972, 0.3776], ["Nb", 0.3398, 0.0573, 0.4583], ["O", 0.8411, 0.7249, 0.6732], ["O", 0.1987, 0.9528, 0.4022], ["N", 0.7434, 0.4563, 0.6408], ["O", 0.5684, 0.3645, 0.4232], ["Nb", 0.8065, 0.4975, 0.5742], ["O", 0.2191, 0.5836, 0.6289], ["O", 0.969, 0.7089, 0.5689], ["Nb", 0.1155, 0.8813, 0.579], ["O", 0.8674, 0.9152, 0.7284], ["Nb", 0.3108, 0.1313, 0.7069], ["Nb", 0.4344, 0.8605, 0.4884], ["O", 0.9342, 0.2848, 0.367], ["O", 0.5803, 0.4617, 0.3303], ["O", 0.6017, 0.8475, 0.5131], ["O", 0.8407, 0.2802, 0.654], ["Nb", 0.809, 0.5157, 0.8305], ["O", 0.4912, 0.8133, 0.7457], ["O", 0.9972, 0.5141, 0.6874], ["N", 0.2413, 0.1261, 0.4719], ["Nb", 0.1837, 0.2848, 0.6031], ["O", 0.8282, 0.5437, 0.4945], ["Nb", 0.6891, 0.2109, 0.7876], ["N", 0.7075, 0.2239, 0.4307], ["O", 0.6532, 0.2711, 0.3288], ["Nb", 0.3876, 0.9357, 0.617], ["O", 0.6997, 0.0235, 0.6152], ["Nb", 0.5239, 0.298, 0.3539], ["Nb", 0.5942, 0.6326, 0.8214], ["O", 0.0966, 0.9428, 0.3225], ["Nb", 0.7667, 0.8608, 0.319], ["H", 0.5552, 0.4159, 0.2514], ["H", 0.073, 0.3481, 0.2412], ["H", 0.5084, 0.8652, 0.2134], ["H", 0.4607, 0.2783, 0.2448], ["H", 0.0609, 0.6613, 0.8558], ["H", 0.9169, 0.5451, 0.9203], ["H", 0.9286, 0.2069, 0.7784], ["H", 0.4464, 0.5822, 0.8923]]}, "definitions": "The barrier for holes is the channel's valence edge less the insulator's, and that for electrons is the insulator's conduction edge less the channel's. By our own rule, the glass's valence edge passes over one filled level for every 20 anions, which in oxides usually puts it 0.2 to 0.7 eV under the highest, and with nitrogen can put it further. Its conduction edge passes over up to as many empty levels that are spread over fewer than ten atoms.", "run_times": ["r²SCAN and HSE06 on the channel in our DFT code, 2 runs (3 to 12 atoms): 17 to 235 s each on 16 vCPUs (AMD EPYC, Intel Xeon).", "melt, quench and vibrations of the glass with PET-MAD, 6 runs (102 atoms): 967 to 1,585 s each on 4 vCPUs (AMD EPYC, Intel Xeon).", "r²SCAN relaxation of the glass in our DFT code, 6 runs (102 atoms): 136 to 446 s each on 16 vCPUs (AMD EPYC).", "levels of the glass in our DFT code, once with HSE06 and twice with dielectric-dependent PBE0, 6 runs (102 atoms): 248 to 392 s each on 16 vCPUs (AMD EPYC).", "melt and quench of the film with PET-MAD, 16 runs (151 atoms): 1,880 to 4,474 s each on 4 vCPUs (AMD EPYC).", "relaxation of the sheet on the film with PET-MAD and D3, 16 runs (187 atoms): 391 to 806 s each on 4 vCPUs (AMD EPYC).", "r²SCAN+rVV10 relaxation of the stack in our DFT code, 16 runs (187 atoms): 112 to 681 s each on 16 vCPUs (AMD EPYC, Intel Xeon)."]}